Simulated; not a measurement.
{"formula": "HgCr2S4", "space_group": "Fd-3m", "property": "the band gap in LAK, TASK, mTASK or HLE17, semilocal stand-ins for a hybrid", "method": {"name": "a meta-GGA made for gaps, starting from the crystal as relaxed in r²SCAN", "program": "VASP 6.6.1", "settings": {"functional": "LAK"}, "run_in": "LAK", "in_general": "Each meta-GGA is self-consistent on the ground state's structure and magnetic order, without spin–orbit coupling. In our tests against measured gaps, mean errors for s–p semiconductors and wide-gap insulators were: TASK +0.1 and −0.5 eV, mTASK +0.4 and +0.5, LAK −0.2 and −2.4, HLE17 −0.3 and −1.7, and r²SCAN −0.6 and −2.5. All were low for oxides with empty d shells, and TASK averaged −0.7 in oxides and fluorides. VASP gives the levels, and our own scripts find the band edges. Any check in GPAW calls Libxc through a wrapper of our own for LAK and HLE17, and makes some of its PAW files afresh."}, "values": {"band_gap_in_LAK_in_eV": 0.71, "excess_of_the_least_direct_gap_over_the_band_gap_in_LAK_in_eV": 0.07}, "structure": {"origin_choice": 2, "cell": {"a": 10.295}, "sites": [["Hg", "8a", 0.125, 0.125, 0.125], ["Cr", "16d", 0.5, 0.5, 0.5], ["S", "32e", 0.2658, 0.2658, 0.2658]], "relaxed_in": "r²SCAN", "starting_structure": "a calculated one from the Materials Project"}, "notes_on_the_results": {"notes": ["Band gap in LAK, by VASP, on the structure and in the magnetic order that r²SCAN gave: 0.71 eV, from the top of the valence bands at Γ in the majority spin to the bottom of the conduction bands at Γ in the other. The least direct gap within one spin is 0.78 eV, at Γ.", "Band gap in r²SCAN itself, by our DFT code in the ground state: 0.42 eV, from the top of the valence bands at a point near k = (0.22, 0.22, 0) in the majority spin to the bottom of the conduction bands at Γ in the other. Here k is in the reciprocal axes of the conventional cell.", "Moments within atomic spheres in LAK: Cr 2.80 μB (r²SCAN has 2.80)."]}, "run_times": {"this_calculation": ["VASP, LAK ground state and band-edge search, including its r²SCAN start (14 atoms, 4×4×4 k-mesh, spin-polarised): 12 min on 16 vCPUs (Intel Xeon)."]}}